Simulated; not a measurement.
{"property": "migration barrier of a dopant or an impurity", "host": "LaAlO3", "host_structure": "rhombohedral", "guest": "Pt", "defect": "interstitial Pt", "charge": 2, "unpaired_electrons": 0, "choice_of_charge": "A rough first look in r²SCAN tried the charges +2, +1 and 0. This one was taken as the lowest of those over part of the gap. It needn't be the stable one at a given Fermi level.", "definition": "The highest point of the lowest path that was found on which the guest can travel without end in at least one direction, counted from the defect's lowest form (a form is a relaxed local minimum), at a fixed charge and spin. As for diffusion in equilibrium, the path needn't pass through that form, though a guest that starts there has to get out of it first. The guest may take a host atom's site while that atom stays beside it (within 3.3 Å for the lowest form, unless the path has a lower one, and about 4.7 Å on the way, or 0.3 Å more in the larger cell). It leaves out the energy to form the defect, and any trapping at others.", "method": "Plane-wave PAW DFT in our DFT code, on the host's r²SCAN lattice, with the supercell fixed and all atoms free. Forms were relaxed from many starts and joined by climbing-image elastic bands, in r²SCAN at 420 eV, in 80 sites with one mean-value k-point. The search then went on from its low forms and hops in 270 sites with the Γ point. In all it took 109 relaxations and 104 bands in r²SCAN. r²SCAN's barrier is from single points on the deciding structures, at 520 eV with one mean-value k-point. HSE06's adds to each of those the change from r²SCAN to HSE06 in the 80-site cell, where both relaxed the forms and the bands. HSE06 had no search of its own. The barrier has no spin polarisation. Single points at 420 eV, with the searches' k-points, then tested the lowest form and the highest saddle against r²SCAN's triplet and, if that lay under 2.5 eV above, against a start with opposite spins. Warnings about magnetism can come from those. A charged cell has a uniform background, and no correction, which would nearly cancel in a barrier. There is no zero-point, thermal, spin–orbit or added dispersion term.", "known_errors": "Against measured barriers of interstitials, r²SCAN missed 13 in covalent semiconductors, mostly silicon, by 0.11 eV on average (at worst 0.75 too low); 5 of H, Li and He in TiO₂, SnO₂ and In₂O₃ by 0.42 eV on average (at worst 1.15 too low); and 10 loosely measured ones, most in nitrides, by 0.43 eV on average (at worst 1.15 too low). HSE06 did about as well. None was of a halogen or in HfO₂, ZrO₂ or Al₂O₃, and a measured barrier can include trapping or be along a harder direction. The search can miss a lower form or path. A second one, with other random starts and twice the effort, moved 3 of 97 barriers by over 0.1 eV. VASP, on the same structures, came within 0.02 eV of 18 r²SCAN barriers of closed-shell defects in hosts with a gap, on average, and 0.11 at worst.", "migration_barrier_eV": {"r2SCAN": 3.77, "HSE06": 3.93}, "r2SCAN_barrier_is_for_travel": "in all three dimensions, to within about 0.05 eV", "directions": {"about": "These are r²SCAN's as relaxed, and those by extent count from form A. Directions and planes are in the conventional cell, and stand for their equivalents, which together may span more dimensions than one path does. All but the lowest had a lighter search, and so are upper bounds.", "r2SCAN_barriers_by_extent_of_travel_eV": {"along [2 1 1]": 3.76, "in all three dimensions": 3.78}}, "path": {"about": "Structures and energies here are r²SCAN's as relaxed, before the final single points, and energies count from form A. A letter stands for all of a form's copies by symmetry, and a hop may be taken either way. Up to five of the lowest forms are listed, with those on the path. Other atoms than those named may lie well off their sites.", "forms": {"A": {"r2SCAN_energy_eV": 0.0, "is": "Pt between the sites. Nearest to the guest are 4 O at 1.99 to 2.00 Å."}, "B": {"r2SCAN_energy_eV": 2.66, "is": "Pt between the sites. Nearest to the guest are 4 O at 1.92 to 2.11 Å and 1 Al at 2.29 Å."}, "C": {"r2SCAN_energy_eV": 2.7, "is": "Pt between the sites. Nearest to the guest are 4 O at 1.91 to 2.10 Å and 1 Al at 2.28 Å."}, "D": {"r2SCAN_energy_eV": 2.72, "is": "Pt 0.9 Å from a site of O, with a displaced O atom 1.9 Å from it. Nearest to the guest are 4 O at 1.92 to 2.10 Å and 1 Al at 2.29 Å."}, "E": {"r2SCAN_energy_eV": 2.72, "is": "Pt between the sites. Nearest to the guest are 4 O at 1.92 to 2.10 Å and 1 Al at 2.29 Å."}}, "hops": [{"hop": 1, "between": ["A", "E"], "largest_moves": "Pt by 1.3 Å", "r2SCAN_energies_along_it_eV": [0.0, 0.05, 0.39, 3.25, 2.72]}, {"hop": 2, "between": ["E", "B"], "largest_moves": "Pt by 0.9 Å", "r2SCAN_energies_along_it_eV": [2.72, 2.76, 2.81, 3.3, 2.66]}, {"hop": 3, "between": ["A", "B"], "largest_moves": "Pt by 2.3 Å", "r2SCAN_energies_along_it_eV": [0.0, 0.1, 2.17, 2.81, 2.84, 3.58, 3.72, 3.76, 2.66], "is_the_highest": true, "its_moments_or_occupations_change_on_the_way": true}], "a_sequence_of_hops_that_repeats": [1, 2, 3], "at_the_highest_saddle": "Nearest to the guest are 3 O at 1.89 to 1.99 Å and 1 Al at 2.20 Å."}, "r2SCAN_as_relaxed_by_sites_in_the_supercell_eV": {"80": 3.91, "270": 3.76, "80, for the larger cell's form and saddle": 3.95}, "structures": {"about": "The cells are the host's r²SCAN ones. The atoms are those within 4.5 Å of the guest, in Å from it, as r²SCAN relaxed them. The saddle needn't lie beside the lowest form.", "space_group": "R-3c (167)", "conventional_cell_ang": [[5.368, 0.0, 0.0], [-2.684, 4.649, 0.0], [0.0, 0.0, 13.11]], "supercell_ang": [[-8.052, -4.649, 13.11], [-8.052, 4.649, -13.11], [0.0, -9.297, -13.11]], "lowest_form": ["Pt 0.00 0.00 0.00", "O 0.08 1.58 1.21", "O -0.08 -1.59 -1.21", "O 1.49 0.77 -1.08", "O -1.49 -0.77 1.09", "La -1.80 1.07 -1.47", "La 1.80 -1.07 1.47", "Al -1.38 0.80 2.26", "Al 1.39 -0.80 -2.26", "Al -1.38 -2.41 0.00", "Al 1.39 2.41 0.00", "O -0.11 2.96 -1.11", "O 0.11 -2.97 1.11", "O 0.05 0.16 -3.27", "O -0.05 -0.16 3.27", "O -2.61 1.70 1.06", "O 2.61 -1.70 -1.06", "O -2.77 -1.67 -1.10", "O 2.78 1.67 1.10", "O -1.23 2.28 3.36", "O 1.24 -2.28 -3.36", "O 1.25 3.93 1.03", "O -1.25 -3.93 -1.03", "O -2.77 0.07 3.22", "O 2.78 -0.07 -3.22", "La 1.34 2.34 -3.30", "O -2.59 -3.18 1.16", "O 2.60 3.18 -1.16", "La -1.34 -2.34 3.30", "La -1.35 3.89 1.09", "La 1.35 -3.90 -1.09", "O -2.69 -0.07 -3.32", "O 2.69 0.07 3.32", "La 1.37 2.32 3.32", "La -1.37 -2.33 -3.32", "O -4.08 0.75 -1.06", "O 4.08 -0.75 1.06", "La -4.07 -0.76 1.09", "La 4.07 0.76 -1.09", "O -1.50 2.42 -3.41", "O 1.50 -2.42 3.41", "O -2.84 3.21 -1.19", "O 2.84 -3.21 1.19"], "highest_saddle": ["Pt 0.00 0.00 0.00", "O 1.29 1.01 0.94", "O -0.55 -0.51 -1.80", "O -0.28 -1.88 0.58", "Al 1.79 -1.14 -0.57", "La -2.11 0.94 1.00", "O -1.34 2.16 -1.26", "O 2.41 0.13 -1.52", "O 2.63 -1.41 0.85", "La 1.18 2.48 -1.51", "Al -1.67 0.76 -2.55", "O 1.50 -2.52 -1.46", "La 1.13 -0.75 3.03", "O -1.42 -0.75 2.92", "Al 1.07 2.46 1.97", "La -1.72 -2.49 -1.45", "O -2.94 -1.41 0.81", "Al -1.66 -2.33 1.87", "O -3.10 0.13 -1.44", "O -0.20 3.31 0.87", "O -0.36 1.72 2.98", "O -0.16 1.43 -3.56", "La 1.10 -0.80 -3.70", "La 3.85 0.87 0.83", "O 2.52 3.10 0.83", "O 2.36 1.49 3.07", "Al -1.56 3.86 -0.30", "La 1.14 -3.99 0.78", "O -1.89 -0.70 -3.78", "O -0.31 -3.21 2.89", "O -1.81 -3.89 0.78", "O -2.97 3.11 0.82", "Al -4.33 -0.80 -0.34", "Al -1.58 0.79 4.09"]}, "warnings_in_any_run_including_those_set_aside": {"cutoff_below_recommended": "The cutoff of 420 eV is below the recommended 500 eV.", "changed_orbitals": "An atom's p, d or f electrons moved to other orbitals or atoms between two SCF runs.", "neb_electronic_states": "The barrier may be based on energies from two different electronic states.", "neb_end_point": "The first end point is at least 0.056 eV higher than another geometry on the same side of the energy maximum, so the barrier from this end point is underestimated.", "barrier_in_doubt": "The path is highest at an end point, so it has no barrier, to the accuracy of force_tolerance.", "lost_moment": "An atom or the cell lost its initial magnetic moment."}, "run_times": ["a first look at one charge, with several r²SCAN relaxations side by side, in our DFT code (81 atoms): 370 s on 16 vCPUs (AMD EPYC).", "a stretch of the search, which is many r²SCAN relaxations and elastic bands, in our DFT code, 5 runs (81 to 271 atoms): 4,488 to 8,194 s each on 16 vCPUs (AMD EPYC).", "r²SCAN single point, in our DFT code, 2 runs (81 atoms): 15 to 22 s each on 16 vCPUs (AMD EPYC).", "r²SCAN single point, at the higher cutoff and on the finer mesh, in our DFT code, 4 runs (271 atoms): 78 to 120 s each on 16 vCPUs (AMD EPYC).", "relaxations in r²SCAN and then in HSE06, in our DFT code (81 atoms): 65 s on 16 vCPUs (AMD EPYC).", "elastic bands in r²SCAN and then in HSE06, with their ends' relaxations, in our DFT code, 3 runs (81 atoms): 350 to 906 s each on 16 vCPUs (AMD EPYC).", "HSE06 single point, in our DFT code (81 atoms): 74 s on 16 vCPUs (AMD EPYC).", "r²SCAN single points that test a closed shell against spin-polarised states, in our DFT code (271 atoms): 384 s on 16 vCPUs (AMD EPYC).", "r²SCAN and HSE06 single points that test a closed shell against spin-polarised states, in our DFT code, 2 runs (81 atoms): 197 to 236 s each on 16 vCPUs (AMD EPYC)."]}